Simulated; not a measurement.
{"formula": "C6H12BO4N2Br", "space_group": "P1", "property": "electric field gradients and quadrupole couplings", "method": {"name": "r²SCAN+rVV10", "program": "dft", "known_error": "In our tests on 74 crystals, 83 quadrupole couplings of various elements lay typically 10% from the measured ones, and within 25% four times in five, though small ones can be far off."}, "notes": ["The gradients are for atoms at rest. Vzz is the tensor's principal value of largest size. A coupling is the size of eQVzz/h, for the isotope's tabulated quadrupole moment Q (Stone, IAEA, INDC(NDS)-0833, 2021). A site's number counts its element's sites in the structure's order.", "Our tests had no ²H, and no ¹⁴N in a molecule. Where water or a CH₃, NH₃ or NH₄ group turns, a measured coupling is an average, and can be far smaller.", "The remaining notes are on the crystal's structure and ground state.", "In a crystal of molecules, the gap in r²SCAN+rVV10 was typically 35 to 45% narrower than by G₀W₀ in our tests."], "caution": "Some of these results are doubtful; see the notes after them.", "values": {"sites": {"C1": {"Vzz_1e21_V_per_m2": 1.25, "asymmetry": 0.1}, "C2": {"Vzz_1e21_V_per_m2": 4.01, "asymmetry": 0.81}, "C3": {"Vzz_1e21_V_per_m2": 1.16, "asymmetry": 0.22}, "C4": {"Vzz_1e21_V_per_m2": 3.38, "asymmetry": 0.41}, "C5": {"Vzz_1e21_V_per_m2": 4.03, "asymmetry": 0.81}, "C6": {"Vzz_1e21_V_per_m2": 3.66, "asymmetry": 0.43}, "H1": {"Vzz_1e21_V_per_m2": 2.8, "asymmetry": 0.06, "isotope": "2H", "quadrupole_coupling_size_MHz": 0.194, "highest_NQR_line_MHz": 0.148}, "H2": {"Vzz_1e21_V_per_m2": 2.56, "asymmetry": 0.05, "isotope": "2H", "quadrupole_coupling_size_MHz": 0.177, "highest_NQR_line_MHz": 0.135}, "H3": {"Vzz_1e21_V_per_m2": 2.81, "asymmetry": 0.03, "isotope": "2H", "quadrupole_coupling_size_MHz": 0.194, "highest_NQR_line_MHz": 0.147}, "H4": {"Vzz_1e21_V_per_m2": 2.78, "asymmetry": 0.04, "isotope": "2H", "quadrupole_coupling_size_MHz": 0.192, "highest_NQR_line_MHz": 0.146}, "H5": {"Vzz_1e21_V_per_m2": 2.71, "asymmetry": 0.05, "isotope": "2H", "quadrupole_coupling_size_MHz": 0.187, "highest_NQR_line_MHz": 0.143}, "H6": {"Vzz_1e21_V_per_m2": 3.07, "asymmetry": 0.18, "isotope": "2H", "quadrupole_coupling_size_MHz": 0.212, "highest_NQR_line_MHz": 0.168}, "H7": {"Vzz_1e21_V_per_m2": 2.82, "asymmetry": 0.17, "isotope": "2H", "quadrupole_coupling_size_MHz": 0.195, "highest_NQR_line_MHz": 0.155}, "H8": {"Vzz_1e21_V_per_m2": 2.92, "asymmetry": 0.17, "isotope": "2H", "quadrupole_coupling_size_MHz": 0.202, "highest_NQR_line_MHz": 0.16}, "H9": {"Vzz_1e21_V_per_m2": 2.78, "asymmetry": 0.06, "isotope": "2H", "quadrupole_coupling_size_MHz": 0.192, "highest_NQR_line_MHz": 0.147}, "H10": {"Vzz_1e21_V_per_m2": 2.9, "asymmetry": 0.16, "isotope": "2H", "quadrupole_coupling_size_MHz": 0.2, "highest_NQR_line_MHz": 0.158}, "H11": {"Vzz_1e21_V_per_m2": 2.49, "asymmetry": 0.06, "isotope": "2H", "quadrupole_coupling_size_MHz": 0.172, "highest_NQR_line_MHz": 0.132}, "H12": {"Vzz_1e21_V_per_m2": 2.74, "asymmetry": 0.05, "isotope": "2H", "quadrupole_coupling_size_MHz": 0.19, "highest_NQR_line_MHz": 0.145}, "B": {"Vzz_1e21_V_per_m2": -1.26, "asymmetry": 0.45, "isotope": "11B", "quadrupole_coupling_size_MHz": 1.24, "highest_NQR_line_MHz": 0.639}, "O1": {"Vzz_1e21_V_per_m2": 16.5, "asymmetry": 0.6, "isotope": "17O", "quadrupole_coupling_size_MHz": 10.2, "highest_NQR_line_MHz": 2.88}, "O2": {"Vzz_1e21_V_per_m2": 11.5, "asymmetry": 0.31, "isotope": "17O", "quadrupole_coupling_size_MHz": 7.15, "highest_NQR_line_MHz": 2.11}, "O3": {"Vzz_1e21_V_per_m2": 16.0, "asymmetry": 0.72, "isotope": "17O", "quadrupole_coupling_size_MHz": 9.89, "highest_NQR_line_MHz": 2.74}, "O4": {"Vzz_1e21_V_per_m2": 11.7, "asymmetry": 0.29, "isotope": "17O", "quadrupole_coupling_size_MHz": 7.26, "highest_NQR_line_MHz": 2.14}, "N1": {"Vzz_1e21_V_per_m2": -4.59, "asymmetry": 0.55, "isotope": "14N", "quadrupole_coupling_size_MHz": 2.27, "highest_NQR_line_MHz": 2.01}, "N2": {"Vzz_1e21_V_per_m2": -4.76, "asymmetry": 0.48, "isotope": "14N", "quadrupole_coupling_size_MHz": 2.35, "highest_NQR_line_MHz": 2.05}, "Br": {"Vzz_1e21_V_per_m2": -3.64, "asymmetry": 0.85, "Vzz_axis": "at 64° to the line to its nearest atom, an H", "isotope": "79Br", "quadrupole_coupling_size_MHz": 27.2, "highest_NQR_line_MHz": 15.1}}}, "structure": {"cell": {"a": 5.481, "b": 5.816, "c": 9.505, "alpha": 97.62, "beta": 97.68, "gamma": 115.65}, "sites": [["C", "1a", 0, 0, 0], ["C", "1a", 0.0047, 0.4074, 0.9325], ["C", "1a", 0.1747, 0.2993, 0.521], ["C", "1a", 0.2023, 0.0967, 0.5983], ["C", "1a", 0.378, 0.9857, 0.5371], ["C", "1a", 0.855, 0.1698, 0.9927], ["H", "1a", 0.0232, 0.9346, 0.8922], ["H", "1a", -0.0039, 0.9352, 0.5912], ["H", "1a", 0.0619, 0.3825, 0.5779], ["H", "1a", 0.0601, 0.2109, 0.4088], ["H", "1a", 0.2047, 0.1089, 0.0721], ["H", "1a", 0.1447, 0.8175, 0.3367], ["H", "1a", 0.351, 0.743, 0.9406], ["H", "1a", 0.37, 0.5685, 0.076], ["H", "1a", 0.3792, 0.453, 0.521], ["H", "1a", 0.4548, 0.7901, 0.3698], ["H", "1a", 0.8286, 0.2356, 0.1009], ["H", "1a", 0.8781, 0.8323, 0.0438], ["B", "1a", 0.5796, 0.1672, 0.7782], ["O", "1a", 0.342, 0.2057, 0.7452], ["O", "1a", 0.5854, 1.0194, 0.6333], ["O", "1a", 0.5921, 0.0389, 0.8955], ["O", "1a", 0.8554, 0.4157, 0.8187], ["N", "1a", 0.2543, 0.5883, 0.9884], ["N", "1a", 0.3316, 0.8695, 0.4032], ["Br", "1a", 0.6654, 0.5607, 0.2687]], "relaxed_in": "r²SCAN+rVV10", "starting_structure": "a measured one from the Crystallography Open Database"}, "ground_state": {"method": "r²SCAN+rVV10", "program": "dft", "energy_above_hull_meV_per_atom": 152, "magnetic_order": "none"}, "notes_on_the_results": {"notes": ["By Löwdin's projections, Br's p orbital along the axis of Vzz holds 1.93 electrons, and the two across it 1.88 each on average. These counts move charge from anions to cations, so they compare only between sites with like neighbours, and to about 0.03 electron. In our tests an imbalance of under 0.2 electron followed the gradient poorly.", "Where the asymmetry is near 1, Vzz's sign and axis say little.", "The remaining notes are on the crystal's structure and ground state.", "Its volume ends 6% smaller than in the measured structure from which it began. The calculation leaves out thermal and zero-point expansion."]}, "run_times": {"this_property": ["r²SCAN+rVV10 single point with electric field gradients (26 atoms, 168 k-points): 19 s on 16 vCPUs (AMD EPYC).", "r²SCAN+rVV10 single point (26 atoms, 168 k-points): 24 s on 16 vCPUs (AMD EPYC).", "Together these used 11 vCPU-minutes."]}}